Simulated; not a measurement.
{"formula": "BaGaSbO5", "space_group": "C2/c", "property": "Seebeck coefficient against doping and temperature", "of": {"carriers": "holes"}, "method": {"name": "Boltzmann equation at a constant relaxation time, on r²SCAN's bands with spin–orbit coupling", "program": "The DFT code and BoltzTraP2 26.3.1", "known_error": "In our only tests with gaps over 1 eV in r²SCAN, on three oxides and TiCoSb, whose gaps reach 2.2 eV, it fell short of all 14 measured coefficients, typically by a third."}, "notes": ["BoltzTraP2 interpolated the bands from 178 k-points that symmetry leaves distinct, and misses further points near the edges by about 1 meV.", "Each mass is that of one parabolic band with as many holes and the same conductivity or Seebeck coefficient.", "The values without an axis are for grains of all orientations side by side. In so low a symmetry the axes are the conductivity's principal ones, which are found anew at each doping and temperature.", "While one sign of carrier conducts, the coefficient depends on how the relaxation time changes with energy, and not on its length. The second set of values has scattering in proportion to the density of states, which in doped crystals missed measurements by more, nearly always falling short, and sometimes had the wrong sign.", "Doping only moves the Fermi level in the static crystal's bands, which is crude at 10²¹ per cm³. Phonon drag and polarons are left out, and whether the crystal can be so doped or so heated isn't calculated.", "The remaining notes are on the crystal's structure and ground state.", "The gap in r²SCAN is typically 20 to 30% too narrow, by our tests."], "caution": "Some of these results are doubtful; see the notes after them.", "values": {"net_doping_per_cm3": [1e+18, 1e+19, 1e+20, 1e+21], "seebeck_coefficient_microvolt_per_K": {"300 K": [712, 514, 316, 127], "600 K": [776, 578, 379, 183], "900 K": [816, 618, 420, 223]}, "seebeck_coefficient_with_scattering_by_density_of_states_microvolt_per_K": {"300 K": [666, 468, 274, 102], "600 K": [740, 542, 344, 148], "900 K": [780, 582, 383, 185]}, "seebeck_coefficient_by_axis_microvolt_per_K": {"best conducting": {"300 K": [717, 519, 322, 131], "600 K": [772, 574, 375, 176], "900 K": [805, 607, 408, 209]}, "second": {"300 K": [706, 508, 311, 126], "600 K": [789, 591, 393, 202], "900 K": [838, 640, 442, 247]}, "third": {"300 K": [703, 505, 307, 115], "600 K": [765, 567, 368, 172], "900 K": [811, 612, 414, 218]}}, "conductivity_over_relaxation_time_1e18_per_ohm_m_s": {"300 K": [0.0078, 0.078, 0.77, 6.9], "600 K": [0.0057, 0.057, 0.56, 5.1], "900 K": [0.004, 0.04, 0.4, 3.6]}, "conductivity_over_relaxation_time_by_axis_1e18_per_ohm_m_s": {"best conducting": {"300 K": [0.013, 0.13, 1.3, 12], "600 K": [0.0097, 0.097, 0.96, 8.7], "900 K": [0.0066, 0.066, 0.65, 5.9]}, "second": {"300 K": [0.0066, 0.066, 0.65, 5.6], "600 K": [0.0049, 0.049, 0.48, 4.5], "900 K": [0.0038, 0.038, 0.37, 3.5]}, "third": {"300 K": [0.0036, 0.036, 0.36, 3.1], "600 K": [0.0024, 0.024, 0.24, 2.1], "900 K": [0.0016, 0.016, 0.16, 1.5]}}, "fermi_level_below_the_valence_band_top_eV": {"300 K": [-0.15, -0.09, -0.03, 0.05], "600 K": [-0.36, -0.25, -0.13, 0.01], "900 K": [-0.6, -0.42, -0.24, -0.05]}, "conductivity_mass_in_electron_masses": {"300 K": [3.6, 3.6, 3.7, 4.1], "600 K": [5.0, 5.0, 5.0, 5.5], "900 K": [7.0, 7.1, 7.1, 7.7]}, "seebeck_mass_in_electron_masses": {"300 K": [5.4, 5.4, 5.4, 4.9], "600 K": [4.5, 4.5, 4.4, 4.1], "900 K": [4.1, 4.1, 4.0, 3.9]}, "highest_power_factor_over_relaxation_time_1e10_W_per_m_K2_s": {"300 K": 12, "600 K": 17, "900 K": 18}, "doping_at_that_power_factor_per_cm3": {"300 K": 6e+20, "600 K": 9e+20, "900 K": 1e+21}, "seebeck_coefficient_at_that_power_factor_microvolt_per_K": {"300 K": 173, "600 K": 189, "900 K": 223}, "gap_of_these_bands_eV": 2.68}, "structure": {"cell": {"a": 7.058, "b": 9.5, "c": 7.449, "beta": 113.94}, "sites": [["Ba", "4e", 0, 0.3373, 0.25], ["Ga", "4e", 0, 0.6938, 0.25], ["Sb", "4a", 0, 0, 0], ["O", "4e", 0, 0.0626, 0.25], ["O", "8f", 0.0929, 0.1941, 0.5986], ["O", "8f", 0.2048, 0.4294, 0.9131]], "relaxed_in": "r²SCAN", "starting_structure": "a calculated one from the Alexandria database"}, "ground_state": {"method": "r²SCAN", "program": "dft", "energy_above_hull_meV_per_atom": 37, "magnetic_order": "none"}, "notes_on_the_results": {"notes": ["The bands have a gap of 2.68 eV, against a gap of 2.68 eV without spin–orbit coupling.", "Within 0.3 eV of their top, the valence bands have maxima at a point near k = (0.35, 0.01, −0.12) (2 valleys), at a point near k = (0.57, 0.18, −0.15) (2 valleys, 0.18 eV lower), at a point near k = (0.04, 0.51, −0.12) (one valley, 0.23 eV lower), at a point near k = (0.67, 0, −0.52) (2 valleys, 0.27 eV lower) and further off at other points. Here k is in the reciprocal axes of the conventional cell. Valleys with a barrier of under 15 meV between them count as one.", "The highest power factor is sought among the dopings of 10¹⁷ to 10²¹ per cm³ that give the coefficient the carriers' own sign, and leave the Fermi level within 0.5 eV of the gap. At 900 K it is still rising at one of those limits."]}, "run_times": {"this_property": ["r²SCAN+SOC single point with band energies, 3 runs (16 atoms, 45 k-points): from 45 s (bands at 115 k-points) to 61 s (bands at 55 k-points) on 16 vCPUs (Intel Xeon), summing to 2.6 min.", "BoltzTraP2, band interpolation and Boltzmann transport (16 atoms, 14 bands, 178 irreducible k-points): 7 s on 4 vCPUs (AMD EPYC).", "BoltzTraP2, band interpolation and search for valleys (16 atoms, 14 bands, 178 irreducible k-points): 4 s on 4 vCPUs (AMD EPYC).", "Together these used 42 vCPU-minutes."]}}